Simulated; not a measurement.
{"reaction": "[AlCl2(OH)]2 → 2 AlCl2(OH)", "what": "Splitting the dimer of dichloro(hydroxo)aluminium, in the gas", "ligands": {"OH": "hydroxo"}, "about": "Each species is calculated as one uncharged molecule in vacuum, in its lowest form found, whatever its form in a real solid, liquid or vapour. Molecules are chosen to fill series, and some have never been made.", "series": ["Splitting the dimer of MCl2(OH), in the gas", "Splitting the dimer of Al(OH)Z2, in the gas", "Splitting the dimer of AlCl2Z, in the gas"], "method": {"program": "The DFT code, in Gaussian basis sets, with all electrons and scalar relativity (X2C).", "structures": "Shapes, conformers and spins were searched with the learned potential OrbMol-v2. The lowest few of each spin were then relaxed in PBE0-D3(BJ), which also gave the harmonic vibrations. That used x2c-TZVPPall on C and H, and the energies' basis on other atoms.", "energies": "Single points on those structures, each with a search for lower electronic states, in x2c-TZVPPall (quadruple zeta from K on) with added diffuse functions, and with no counterpoise correction. Open shells are unrestricted, and so is a singlet where that lowers it. Each species has the spin that is lowest in ωB97M-V, which is the main method. ωB97M(2) is a double hybrid.", "CCSD(T)": "On restricted Hartree–Fock orbitals, in x2c-TZVPPall, plus MP2's change on going to x2c-QZVPPall with added diffuse functions. Hf to Hg instead have cc-pwCVTZ-PP and cc-pwCVQZ-PP, with core potentials. The valence is correlated, with any shells just under it, and the rest is frozen. It isn't extrapolated to a complete basis.", "thermal_terms": "An ideal gas at 1 bar, of rigid rotors with PBE0-D3(BJ)'s unscaled harmonic vibrations. The entropy of modes under about 100 cm⁻¹ is damped by Grimme's formula. Only one conformer counts, so entropies and free energies of floppy molecules are rough. All the methods share these terms, and the spin–orbit shift.", "charges_and_bond_orders": "Intrinsic charges and spin populations come from the DFT code's own form of intrinsic atomic orbitals, and bond orders are Wiberg–Mayer indices in similar orbitals.", "spin_orbit_coupling": "Only degenerate radicals' first-order lowering is counted, from their PBE0 orbitals, or for a free atom from the DFT code's built-in PBE atom."}, "check_against_measurements": "This reaction counts as unchecked, as the check had too few cases like it. On 20 measured enthalpies of splitting dimers (halides of Li, Na, K, Al, Ga, In, Sn and Fe, and Al2Me6), ωB97M-V is off by a mean of 5 kJ/mol (3.1%), and passes the marks that were set beforehand.", "check_of_the_search": "Of 139 random reactions that were searched again, with 2.5 times the effort and other random starts, 0 of 263 species and 2 of 32 saddles came out over 4 kJ/mol lower. The largest fall in a barrier was 41 kJ/mol (13%). The reaction enthalpies moved by a mean of 0.1 kJ/mol (0.04%). That leaves out 1 whose repeat hadn't ended.", "products_less_reactants": {"enthalpy_at_298_K_kJ_per_mol": {"ωB97M-V": 262.4, "PBE0-D3(BJ)": 264.0, "r²SCAN-D4": 265.7, "ωB97M(2)": 260.4, "CCSD(T)": 264.8}, "agreement": "The 5 values agree on its sign. They span 5 kJ/mol, or 2% of ωB97M-V's.", "its_parts_kJ_per_mol": {"ωB97M-V electronic energy": 270.8, "spin–orbit shift": 0.0, "PBE0-D3(BJ) zero-point energy": -9.5, "heating to 298 K": 1.1}, "PBE0-D3(BJ)_entropy_at_298_K_J_per_mol_K": 202, "ωB97M-V_Gibbs_energy_at_1_bar_kJ_per_mol": {"298 K": 202, "500 K": 159, "700 K": 116}, "D3(BJ)_dispersion's_part_of_PBE0's_value_kJ_per_mol": 16.1}, "ceilings_on_the_rate": {"method": "A rough ceiling, as no path was searched: the equilibrium constant, times the rate at which the two products would rejoin if every collision of hard spheres 5 Å across did so, and at most kT/h. A barrier to rejoining, a change of spin or the need to line up makes the real rate lower, perhaps by powers of ten. It's the forward rate alone, in the high-pressure limit, so a small molecule at a reactor's pressure can be far slower, and a surface far faster. The rates aren't checked against measurements, and an error of 10 kJ/mol changes one 8-fold at 300 °C. The methods share their entropies, whose error can be tenfold too, and isn't in the spread.", "200 °C": {"log10_of_the_rate_per_s": {"ωB97M-V": -8.8, "PBE0-D3(BJ)": -8.9, "r²SCAN-D4": -9.1, "ωB97M(2)": -8.5, "CCSD(T)": -9.0}, "spread_across_methods_in_powers_of_ten": 0.6, "in_ωB97M-V": {"set_by": "the products' parting", "ΔH_kJ_per_mol": 261, "log10_of_the_prefactor_of_exp(−ΔH/RT)_per_s": 20.0}}, "300 °C": {"log10_of_the_rate_per_s": {"ωB97M-V": -3.7, "PBE0-D3(BJ)": -3.8, "r²SCAN-D4": -4.0, "ωB97M(2)": -3.5, "CCSD(T)": -3.9}, "spread_across_methods_in_powers_of_ten": 0.5, "in_ωB97M-V": {"set_by": "the products' parting", "ΔH_kJ_per_mol": 259, "log10_of_the_prefactor_of_exp(−ΔH/RT)_per_s": 20.0}}, "400 °C": {"log10_of_the_rate_per_s": {"ωB97M-V": -0.1, "PBE0-D3(BJ)": -0.2, "r²SCAN-D4": -0.4, "ωB97M(2)": 0.0, "CCSD(T)": -0.3}, "spread_across_methods_in_powers_of_ten": 0.4, "in_ωB97M-V": {"set_by": "the products' parting", "ΔH_kJ_per_mol": 258, "log10_of_the_prefactor_of_exp(−ΔH/RT)_per_s": 19.9}}}, "species": [{"species": "[AlCl2(OH)]2", "name": "dichloro(hydroxo)aluminium dimer", "formula": "H2Al2Cl4O2", "spin": "singlet", "starts_relaxed": {"by the learned potential": 64, "by DFT, until clearly higher": 1}, "in_PBE0-D3(BJ)": {"bonds_to_the_centre": [{"ligand": "Cl", "count": 4, "distances_Å": {"Al–Cl": 2.087}, "bond_order": 0.92, "relaxed_force_constant_N_per_m": 262, "ligand's_intrinsic_charge_e": -0.38}, {"ligand": "OH", "count": 2, "binds": "bridging", "distances_Å": {"Al–O": [1.828, 1.829]}, "sum_of_those_bonds'_orders": 0.89, "ligand's_intrinsic_charge_e": -0.41}], "angles_degrees": {"Cl–Al–Cl": [119], "Cl–Al–O": [110, 111, 115], "O–Al–O": [81]}, "distance_between_the_centres_Å": 2.773, "bond_order_between_the_centres": 0.03, "centre's_charge_e": {"intrinsic": 1.17, "Bader": 2.49}, "dipole_moment_D": 0.01, "highest_filled_level_eV": -9.17, "orbital_gap_eV": 7.94, "zero_point_energy_kJ_per_mol": 99.2, "entropy_at_298_K_J_per_mol_K": 444, "strongest_harmonic_infrared_bands_[cm⁻¹,km/mol]": [[602, 272], [626, 316], [652, 245], [929, 444], [3939, 316]], "atoms_Å": "Al 0.000 0.000 0.000; Cl 1.651 -0.478 -1.183; Cl -0.707 1.963 -0.011; O -1.289 -1.288 -0.149; H -1.464 -1.807 -0.933; Al -1.230 -1.934 1.561; Cl -0.525 -3.897 1.574; Cl -2.881 -1.451 2.743; O 0.059 -0.646 1.710; H 0.236 -0.127 2.493"}}, {"species": "AlCl2(OH)", "name": "dichloro(hydroxo)aluminium", "formula": "HAlCl2O", "spin": "singlet", "starts_relaxed": {"by the learned potential": 24, "by DFT, until clearly higher": 3}, "in_PBE0-D3(BJ)": {"bonds_to_the_centre": [{"ligand": "Cl", "count": 2, "distances_Å": {"Al–Cl": 2.069}, "bond_order": 0.96, "relaxed_force_constant_N_per_m": 283, "ligand's_intrinsic_charge_e": -0.36}, {"ligand": "OH", "count": 1, "distances_Å": {"Al–O": 1.676}, "bond_order": 0.81, "relaxed_force_constant_N_per_m": 431, "ligand's_intrinsic_charge_e": -0.49}], "angles_degrees": {"Cl–Al–Cl": [120], "Cl–Al–O": [118, 122]}, "centre's_charge_e": {"intrinsic": 1.22, "Bader": 2.45}, "dipole_moment_D": 1.59, "highest_filled_level_eV": -9.34, "orbital_gap_eV": 8.05, "zero_point_energy_kJ_per_mol": 44.8, "entropy_at_298_K_J_per_mol_K": 323, "strongest_harmonic_infrared_bands_[cm⁻¹,km/mol]": [[354, 110], [587, 106], [666, 291], [906, 110], [3973, 109]], "atoms_Å": "Al 0.000 0.000 0.000; Cl -0.350 0.866 -1.847; Cl 1.867 -0.804 0.431; O -1.251 -0.030 1.116; H -1.171 -0.408 1.988"}}], "notes_on_the_results": {"remarks": ["The dimer is bridged by 2 OH."]}, "run_times": ["search over shapes, conformers and spins, with the learned potential OrbMol-v2, 2 runs (5 to 10 atoms): 26 to 103 s each on 4 vCPUs (AMD EPYC).", "PBE0-D3(BJ) relaxations and vibrations, in the DFT code (10 atoms): 166 s on 8 vCPUs (AMD EPYC).", "single points in four functionals, with PBE0's charges and bond orders, in the DFT code (10 atoms): 65 s on 8 vCPUs (AMD EPYC).", "PBE0-D3(BJ) relaxations and vibrations, in the DFT code (5 atoms): 56 s on 4 vCPUs (AMD EPYC).", "single points in four functionals, with PBE0's charges and bond orders, in the DFT code (5 atoms): 35 s on 4 vCPUs (AMD EPYC).", "CCSD(T) in a triple-zeta basis, and MP2 in a quadruple-zeta one, in the DFT code (10 atoms): 95 s on 16 vCPUs (AMD EPYC).", "CCSD(T) in a triple-zeta basis, and MP2 in a quadruple-zeta one, in the DFT code (5 atoms): 10 s on 8 vCPUs (AMD EPYC)."]}